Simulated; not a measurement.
{"formula": "LaNbO4", "space_group": "I4_1/a", "property": "point defect", "of": {"defect": "F on O's site"}, "method": {"name": "r²SCAN supercell at one k-point, searched from several starting structures in PBEsol, relaxed in VASP, given its energies by single points in our DFT code, corrected for its size, and set against HSE06's band edges", "program": "VASP 6.6.1 for the supercells' structures, with our DFT code for their energies, our DFT code for the band edges and the permittivity, our DFT code for the search for higher spins, and pydefect 0.10.1 for the correction", "known_error": "Twenty donors' levels were 0.15 eV from measured ones on average, but the seven deeper than 0.1 eV were 0.4 off and the worst 1.4; formation energies were 0.5 eV off for Schottky and Frenkel pairs, nearly all in halides, and a like calculation of neutral oxygen vacancies was 0.8 eV off. All those tests but the oxygen vacancies' had VASP's energies for the supercells, and not our DFT code's. For those energies the cells weren't relaxed again in our DFT code, which would usually change the energies only slightly. A capture's relaxation and emission peak are more sensitive to that."}, "notes": ["Charges from +1 to −1 were calculated, in a supercell of 60 atoms whose images lie 10.3 Å apart. There, at one mean-value k-point, away from Γ, VASP relaxed nine defect structures with PBEsol, and then, with r²SCAN, the best at each charge that the defect held. A relaxation stops, often at its first step in the second functional, once it is predicted to gain under 4 meV more in the first or 8 meV in the second, and that gain is counted. One that runs out of steps may have up to 50 meV left. The size correction (after Kumagai and Oba) uses a static permittivity of 13.6 to 18.4 by axis.", "The remaining notes are on the crystal's structure and ground state.", "In a wide-gap oxide of Ti, V, Nb, Ta, Mo or W, the gap in r²SCAN is typically 0 to 15% below the measured edge of absorption, by our tests."], "caution": "Some of these results are doubtful; see the notes after them.", "structure": {"origin_choice": 2, "cell": {"a": 5.406, "c": 11.625}, "sites": [["La", "4a", 0, 0.25, 0.125], ["Nb", "4b", 0, 0.25, 0.625], ["O", "16f", 0.1609, 0.0067, 0.7109]], "relaxed_in": "r²SCAN", "starting_structure": "a calculated one from the Materials Project"}, "values": {"host_band_gap_eV": 5.78, "stable_charges": [1, 0], "further_charges_may_be_stable": true, "transition_levels": [{"charges": "+1/0", "above_valence_band_eV": 4.47, "below_conduction_band_eV": 1.3}], "formation_energy_with_fermi_level_at_valence_band_top_eV": {"+1": -3.07, "0": 1.4}, "formation_energy_with_fermi_level_in_mid_gap_eV": -0.18, "growth_for_these_energies": {"favours_the_defect": "most", "chemical_potentials_from_elements_at_0_K_eV": {"F": -4.42, "O": -3.69}, "in_equilibrium_with": ["solid LaF₃ from the Materials Project", "solid LaNb₃O₆ from our own calculations"]}, "unpaired_electrons": {"+1": 0, "0": 1}, "capture_of_a_carrier": {"charge_before": 0, "captures": "hole", "zero_phonon_line_eV": 4.48, "relaxation_energy_eV": 0.95, "mean_phonon_energy_meV": 76, "huang_rhys_factor": 12.5, "classical_barrier_to_nonradiative_capture_eV": 3.29, "emission_peak_if_radiative_eV": 3.53, "emission_width_at_300_K_eV": 0.66}}, "ground_state": {"method": "r²SCAN", "program": "our DFT code", "energy_above_hull_meV_per_atom": 0, "magnetic_order": "none"}, "notes_on_the_results": {"notes": ["Aligned by the mean electrostatic potential, HSE06's valence-band top lies 0.69 eV below r²SCAN's, and its conduction-band bottom 0.45 eV above r²SCAN's, whose gap is 4.63 eV with the supercell's settings. Unless it is said below, a deep level stays put while those edges move, so its depth changes by that edge's shift.", "The formation energies and levels are from single points in our DFT code with r²SCAN, at the same k-point, on the structures that VASP relaxed: the perfect cell's and the defect's at charges of +1, 0 and −1. The elements' energies are our DFT code's too, as the chemical potentials are. The structures, the spins, the orbitals that decide which states count and the relaxation that follows a capture are VASP's. So are r²SCAN's own gap and band edges above, and the energy by which the perfect crystal traps a carrier, which therefore compares only roughly with the energies here.", "At a charge of +1, it has 1 Nb at 2.06 Å and 2 La at 2.62 to 2.69 Å, where O had 1 Nb at 1.87 Å and 2 La at 2.51 Å. At a charge of 0, with one unpaired electron and 85% of the atoms' spin on one Nb, it has 1 Nb at 2.17 Å and 2 La at 2.54 to 2.58 Å, where O had 1 Nb at 1.87 Å and 2 La at 2.51 Å. At a charge of −1, with two unpaired electrons and 83% of the atoms' spin on one Nb, it has 1 Nb at 2.26 Å and 2 La at 2.48 to 2.54 Å, where O had 1 Nb at 1.87 Å and 2 La at 2.51 Å.", "Where a closed shell's last filled and first empty orbitals lay close in energy and were at least partly localised, our DFT code relaxed it in r²SCAN both without spin and as a triplet. For the charge of −1, where they lay 0.97 eV apart, the triplet was then relaxed in VASP too, and there it lies 0.67 eV lower than the closed shell, and so takes its place. No state with opposed spins and no net moment was sought.", "At a charge of 0 the defect can capture a hole from the valence-band top, which frees 4.48 eV. The atoms then move, by 2.3 amu^½ Å in mass-weighted distance, and give 0.95 eV to phonons, so the emission peaks at 3.53 eV. Of that relaxation, 0.30 eV is the correction for the cell's size, mostly for the ions' polarisation beyond it. The motion and its forces are only those within the cell. By the forces that set off that motion, the phonons' mean energy is 76 meV, and so the Huang–Rhys factor is 13. That makes the band 0.63 eV wide at half its height in the cold, and 0.66 eV at 300 K. The two states' parabolas cross 3.3 eV up, which is the classical barrier to capture without light. Any error in HSE06's gap passes into these energies. Stiff modes rule the phonons' mean energy, so the Huang–Rhys factor is a lower bound. The hole is taken from its band's edge, though by this method it first traps itself in this crystal, by 0.49 eV, which would lower the zero-phonon line by as much. In our tests in GaN, this method's emission peaks were 0.15 to 0.9 eV too low.", "At a charge of −1, but for the move of the conduction-band bottom to HSE06's, electrons are bound hardly more deeply than in the perfect crystal, if at all, and may lie on the host. So that charge isn't counted. Whether a charge more negative than 0 is stable isn't known, since that turns on an energy that this method can't give.", "These numbers aren't settled, and are only for information. With the Fermi level at the valence-band top, the formation energy came out at 6.54 eV at a charge of −1. Counted from the valence-band top, the runs put the level (0/−1) at 5.14 eV.", "F₂ and O₂ are taken as no richer than at 1000 K and 1 bar, and all else is at 0 K. With the Fermi level less than 3.07 eV above the valence-band top its energy is below zero, so it would form until it had pushed the Fermi level back.", "Each charge's spin was chosen in PBEsol, unless a triplet was run as above, and at a k-point that splits degenerate levels, so a higher one may be the true one. Only the nearest neighbours are listed, so longer bonds may be left out. In such a compound of Nb, HSE06's gap may be too wide as well as too narrow, and the levels' depths err with it. The edges' error also passes into the formation energies of charged states, and of those with a shallow or localised carrier."]}, "run_times": {"this_property": ["Our DFT code, r²SCAN single point, 5 runs: from 7 s (12 atoms, 75 k-points) to 72 s (60 atoms, 1 k-point, spin-polarised) on 4 vCPUs, summing to 3.1 min.", "Our DFT code, HSE06 single point with band energies (12 atoms, 32 k-points, bands at 4 k-points): 38 s on 16 vCPUs (AMD EPYC).", "Our DFT code, r²SCAN single point with band energies (12 atoms, 128 k-points, bands at 4 k-points): 9 s on 4 vCPUs (AMD EPYC).", "Our DFT code, r²SCAN DFPT Γ-point phonons, permittivity and Born charges with their ground state (12 atoms, 75 k-points, further k-points of its own for the field's response): 29 s on 16 vCPUs (AMD EPYC).", "pydefect, finite-size charge corrections, 12 runs: 2 to 4 s each on 4 vCPUs (AMD EPYC), summing to 32 s.", "Our DFT code, r²SCAN relaxation of a supercell's atoms, to compare its spins, 2 runs (60 atoms, 1 k-point): 2.1 min (4 steps) and 21 min (spin-polarised, 19 steps) on 4 vCPUs (Intel Xeon).", "Its runs, timed or not, include those on the perfect crystal, and any on an element, but not those behind its hull of competing phases."]}}